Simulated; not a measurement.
{"formula": "Nb2PS10", "space_group": "P2_12_12", "property": "point defect", "of": {"defect": "F on S's site", "site": ["S", "4c", 0.1902, 0.7238, 0.0713]}, "method": {"name": "HSE06 supercell at one k-point, with the atoms held where r²SCAN+rVV10 left them after a search in PBEsol, and corrected for its size", "program": "VASP 6.6.1, with our DFT code for the band gap and the permittivities, and pydefect 0.10.1 for the correction", "known_error": "Twenty donors' levels were 0.13 eV from measured ones on average, but the eight deeper than 0.1 eV were 0.3 off and the worst 1.2."}, "notes": ["Only the nearest neighbours are listed, so longer bonds may be left out.", "The remaining notes are on the crystal's structure and ground state.", "The gap in r²SCAN+rVV10 is typically 20 to 30% too narrow, by our tests."], "caution": "Some of these results are doubtful; see the notes after them.", "values": {"host_band_gap_eV": 2.36, "stable_charges": [1, 0, -1], "transition_levels": [{"charges": "+1/0", "above_valence_band_eV": 0.67, "below_conduction_band_eV": 1.69}, {"charges": "0/-1", "above_valence_band_eV": 0.91, "below_conduction_band_eV": 1.44}]}, "structure": {"cell": {"a": 12.991, "b": 13.84, "c": 7.195}, "sites": [["Nb", "4c", 0.0827, 0.2457, 0.4394], ["Nb", "4c", 0.2093, 0.748, 0.4314], ["P", "4c", 0.0571, 0.6539, 0.1226], ["S", "4c", 0.0601, 0.6187, 0.3997], ["S", "4c", 0.0663, 0.8128, 0.6464], ["S", "4c", 0.0655, 0.8765, 0.3901], ["S", "4c", 0.0716, 0.5327, 0.9455], ["S", "4c", 0.0736, 0.2718, 0.0804], ["S", "4c", 0.1508, 0.357, 0.6815], ["S", "4c", 0.1704, 0.1074, 0.596], ["S", "4c", 0.1902, 0.7238, 0.0713], ["S", "4c", 0.2001, 0.3869, 0.4196], ["S", "4c", 0.2211, 0.1325, 0.3328]], "relaxed_in": "r²SCAN+rVV10", "starting_structure": "a measured one from the Crystallography Open Database"}, "ground_state": {"method": "r²SCAN+rVV10", "program": "our DFT code", "energy_above_hull_meV_per_atom": 0, "magnetic_order": "none"}, "notes_on_the_results": {"notes": ["Charges from +1 to −1 were calculated, in a supercell of 104 atoms whose images lie 14.4 Å apart. There, at one mean-value k-point, away from Γ, VASP relaxed twelve defect structures with PBEsol, and then, with r²SCAN+rVV10, the best at each charge that the defect held. A relaxation stops, often at its first step in the second functional, once it is predicted to gain under 4 meV more in the first or 8 meV in the second, and that gain is counted. One that runs out of steps may have up to 50 meV left. The size correction (after Kumagai and Oba) uses a static permittivity of 4.8 to 7.5 by axis. Of three sites it is on the one that is lowest at a charge of +1, by 0.04 and 0.32 eV in PBEsol. Its other charges were started only there, and on another site its levels may differ. Of the ten sites that S has, only three were calculated.", "VASP then ran HSE06 on three of the defect's structures and on the perfect cell, with the atoms held. Those are the states that were stable in r²SCAN or might become so, and the hybrid hasn't tested any other charge. The valence-band top is the perfect cell's highest level, moved by r²SCAN's step from its k-point to the true top, and the gap of 2.4 eV is HSE06's by our DFT code.", "As the Fermi level rises through the gap, the defect's charge goes from +1 to 0, then −1. (+1/0) lies 0.67 eV above the valence-band top and 1.69 eV below the conduction-band bottom. (0/−1) lies 0.91 eV above the valence-band top and 1.44 eV below the conduction-band bottom.", "Counting from the valence-band top, the study from r²SCAN+rVV10's energies, in the same gap, has (+1/−1) at 0.71 eV.", "At a charge of +1, it has 1 P at 1.68 Å, where S had 1 P at 2.02 Å, and lies 0.5 Å off the site. At a charge of 0, with one unpaired electron and 79% of the atoms' spin on one Nb, it has 1 P at 1.61 Å, where S had 1 P at 2.02 Å, and lies 0.6 Å off the site. At a charge of −1, it has 1 Nb at 2.01 Å, where S had 1 P at 2.02 Å (of which 1 P is now 2.57 Å away), and lies 0.8 Å off the site.", "At a charge of 0, HSE06 leaves a force of 0.9 eV/Å, net of any in the perfect cell, on an atom, so that state might gain up to some tenths of an eV by relaxing."]}, "run_times": {"this_property": ["Our DFT code, r²SCAN single point (52 atoms, 8 k-points): 29 s on 4 vCPUs (Intel Xeon 6975P-C).", "Our DFT code, r²SCAN single point (52 atoms, 32 k-points): 21 s on 16 vCPUs (AMD EPYC).", "Our DFT code, r²SCAN single point with band energies, 2 runs (52 atoms, 8 k-points): 4 s (bands at 36 k-points) and 5 s (bands at 52 k-points) on one H100 GPU.", "Our DFT code, r²SCAN single point with band energies, 4 runs (52 atoms): from 34 s (16 k-points, bands at 4 k-points) to 1.9 min (8 k-points, bands at 8 k-points) on 4 vCPUs, summing to 4.8 min.", "Our DFT code, HSE06 single point with band energies (52 atoms, 4 k-points, bands at 3 k-points): 6.0 min on 32 vCPUs (AMD EPYC).", "Our DFT code, r²SCAN DFPT Γ-point phonons, permittivity and Born charges with their ground state (52 atoms, 16 k-points, further k-points of its own for the field's response): 8.5 min on 16 vCPUs (AMD EPYC).", "pydefect, finite-size charge corrections, 13 runs: 2 to 3 s each on 4 vCPUs (AMD EPYC), summing to 35 s.", "Its runs, timed or not, include those on the perfect crystal, and the semilocal search for the defect's structures."]}}